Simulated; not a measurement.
{"formula": "BaAl2(CO3)2(OH)4·3H2O", "space_group": "P-1", "property": "relaxed structure and formation energy", "method": {"name": "r²SCAN+rVV10", "program": "dft", "known_error": "On molecular and organic crystals with hydrogen in our tests, none with a Hubbard U, it put 14 formation energies 0.1 eV per atom below their measured enthalpies, and made volumes 5% too small, on average. Its competing phases and elements may have used any of our builds. Put on one zero, their energies agreed within 0.13 meV per atom in nine of ten, but about one magnetic run in fifty ended in another state."}, "notes": ["The hull is built from a list of measured and predicted phases of these elements, in the same method. Most of those were relaxed by a learned potential and then loosely by DFT, which in a few left the potential's cell as it was.", "The formation energy leaves out zero-point energy, which matters with so much hydrogen.", "A label such as Al1 counts that element's sites, in the structure's order.", "Our list of phases has no other structure of this formula, so none was compared.", "The gap in r²SCAN+rVV10 is typically 20 to 30% too narrow, by our tests."], "structure": {"cell": {"a": 5.633, "b": 9.577, "c": 10.229, "alpha": 116.02, "beta": 95.12, "gamma": 93.28}, "sites": [["Ba", "2i", 0.2238, 0.1368, 0.6712], ["Al", "1a", 0, 0, 0], ["Al", "1c", 0, 0.5, 0], ["Al", "1d", 0.5, 0, 0], ["Al", "1e", 0.5, 0.5, 0], ["H", "2i", 0.0598, 0.214, 0.4039], ["H", "2i", 0.0959, 0.5196, 0.7039], ["H", "2i", 0.1545, 0.7481, 0.499], ["H", "2i", 0.2003, 0.7848, 0.8046], ["H", "2i", 0.2367, 0.4221, 0.417], ["H", "2i", 0.236, 0.2829, 0.0009], ["H", "2i", 0.2542, 0.7061, 0.9657], ["H", "2i", 0.2959, 0.2143, 0.1708], ["H", "2i", 0.347, 0.5601, 0.6781], ["H", "2i", 0.4301, 0.3284, 0.4457], ["C", "2i", 0.28, 0.9568, 0.2281], ["C", "2i", 0.3107, 0.5982, 0.2779], ["O", "2i", 0.0417, 0.8275, 0.546], ["O", "2i", 0.0716, 0.9624, 0.1672], ["O", "2i", 0.0939, 0.5713, 0.2122], ["O", "2i", 0.1819, 0.5764, 0.6596], ["O", "2i", 0.2223, 0.8619, 0.9073], ["O", "2i", 0.2293, 0.3558, 0.9566], ["O", "2i", 0.2598, 0.6253, 0.9985], ["O", "2i", 0.2741, 0.1492, 0.0646], ["O", "2i", 0.2973, 0.9379, 0.3437], ["O", "2i", 0.3063, 0.3242, 0.3693], ["O", "2i", 0.3496, 0.6493, 0.4161], ["O", "2i", 0.4729, 0.9698, 0.1715], ["O", "2i", 0.493, 0.572, 0.2054]], "relaxed_in": "r²SCAN+rVV10", "before_relaxation": {"source": "a calculated one from the Materials Project", "space_group": "P-1", "cell": {"a": 5.679, "b": 9.984, "c": 10.691, "alpha": 115.52, "beta": 95.63, "gamma": 92.73}, "sites": [["Ba", "2i", 0.2108, 0.1443, 0.6917], ["Al", "1a", 0, 0, 0], ["Al", "1c", 0, 0.5, 0], ["Al", "1d", 0.5, 0, 0], ["Al", "1e", 0.5, 0.5, 0], ["H", "2i", 0.0526, 0.2023, 0.417], ["H", "2i", 0.1142, 0.5234, 0.7122], ["H", "2i", 0.1594, 0.762, 0.4862], ["H", "2i", 0.1954, 0.795, 0.8124], ["H", "2i", 0.2233, 0.3973, 0.4012], ["H", "2i", 0.2407, 0.2926, 0.0118], ["H", "2i", 0.2515, 0.6938, 0.9575], ["H", "2i", 0.2984, 0.2025, 0.1662], ["H", "2i", 0.3328, 0.582, 0.665], ["H", "2i", 0.4334, 0.3293, 0.4557], ["C", "2i", 0.2856, 0.9516, 0.2162], ["C", "2i", 0.3126, 0.608, 0.2715], ["O", "2i", 0.044, 0.838, 0.5336], ["O", "2i", 0.0753, 0.964, 0.1617], ["O", "2i", 0.0945, 0.5793, 0.2068], ["O", "2i", 0.1622, 0.5881, 0.6689], ["O", "2i", 0.2224, 0.8671, 0.9112], ["O", "2i", 0.2326, 0.3613, 0.9669], ["O", "2i", 0.2557, 0.6143, 0.9877], ["O", "2i", 0.2731, 0.1458, 0.0635], ["O", "2i", 0.3046, 0.9243, 0.3224], ["O", "2i", 0.3283, 0.3174, 0.3706], ["O", "2i", 0.3506, 0.6614, 0.4052], ["O", "2i", 0.4775, 0.9665, 0.1622], ["O", "2i", 0.4945, 0.5822, 0.2015]]}}, "values": {"formation_energy_eV_per_atom": -1.797, "energy_above_hull_meV_per_atom": 0, "cohesive_energy_eV_per_atom": 4.85, "band_gap_eV": 6.03, "gap_is_direct": true, "least_direct_gap_eV": 6.03, "density_g_per_cm3": 2.93, "volume_Å3_per_atom": 8.77, "magnetic_order": "none", "dimensions_of_bonding": 3, "is_polar": false, "nearest_neighbours_Å": {"H–O": 0.97, "C–O": 1.27, "Al–O": 1.84, "Ba–O": 2.72}, "neighbours": {"Ba": "10 O at 2.72 to 3.24 Å [1 more O at 3.49 Å]", "Al1, Al2, Al3 and Al4": "6 O at 1.84 to 1.98 Å [AlO₆ octahedron, angles 80 to 100°]", "H1, H2, H4, H7 and H8": "1 O at 0.97 to 0.98 Å, facing 1 O at 1.82 to 1.88 Å (O–H···O 151 to 176°)", "H3, H6 and H10": "1 O at 0.99 to 1.00 Å, facing 1 O at 1.55 to 1.72 Å (O–H···O 168 to 176°)", "H5": "1 O at 0.97 Å, facing 1 O at 2.24 Å (O–H···O 127°)", "H9": "1 O at 0.97 Å, facing 1 O at 2.26 Å (O–H···O 130°)", "C1 and C2": "3 O at 1.27 to 1.30 Å", "O1": "2 H at 0.98 and 1.00 Å (107° apart) and 2 Ba at 2.72 and 2.75 Å (Ba–O–Ba 90°)", "O2, O12 and O13": "1 C at 1.29 to 1.30 Å, 1 Al at 1.91 to 1.92 Å (C–O–Al 128 to 129°) and 1 Ba at 2.78 to 2.84 Å", "O3": "1 C at 1.29 Å, 1 Al at 1.98 Å (C–O–Al 126°) and 1 Ba at 3.24 Å", "O4 and O10": "2 H at 0.97 to 0.99 Å (103° apart)", "O5, O7 and O8": "1 H at 0.97 to 0.98 Å and 2 Al at 1.84 to 1.90 Å (Al–O–Al 96 to 99°)", "O6": "1 H at 0.99 Å, 2 Al at 1.88 Å (Al–O–Al 97°) and 1 Ba at 2.74 Å", "O9": "1 C at 1.27 Å and 3 Ba (1 at 2.83, 1 at 2.96 and 1 at 3.12 Å)", "O11": "1 C at 1.27 Å"}, "shortest_distances_of_other_pairs_Å": {"Al–Al": 2.82, "Ba–C": 3.2, "Ba–Al": 3.74, "Ba–Ba": 3.89}, "lowest_mixture_of_other_formulas": [{"formula": "Al(OH)3", "space_group": "P2_12_12_1", "share_of_atoms": 0.5, "formation_energy_eV_per_atom": -1.926, "structure_is_from": "the Materials Project"}, {"formula": "H2O", "space_group": "R-3", "share_of_atoms": 0.214, "formation_energy_eV_per_atom": -1.067, "structure_is_from": "the Materials Project"}, {"formula": "BaCO3", "space_group": "Pnma", "share_of_atoms": 0.179, "formation_energy_eV_per_atom": -2.494, "structure_is_from": "the Materials Project"}, {"formula": "CO2", "space_group": "Pa-3", "share_of_atoms": 0.107, "formation_energy_eV_per_atom": -1.384, "structure_is_from": "the Materials Project"}], "energy_above_that_mixture_meV_per_atom": -12}, "measured": ["Measured: density 2.8 g/cm³ (hydrodresserite, measured specific gravity).", "Measured: density 2.817 g/cm³ (hydrodresserite, calculated from X-ray cell)."], "notes_on_the_results": {"notes": ["DFT reaches this structure both by itself and after a learned potential has taken the relaxation's first steps. No distortion of lower symmetry was looked for, except any that an order of spins or orbitals brings, so the crystal may be unstable against one.", "Through its 10 O, Ba shares a face with 1 Ba, edges with 1 Ba, 2 Al and 2 C, and corners with 2 Ba, 2 Al and 3 C. Through their 6 O, Al1 and Al3 each share edges with 2 Al, and corners with 2 Ba and 2 C. Through their 6 O, Al2 and Al4 each share edges with 2 Ba and 2 Al, and corners with 2 C. Through its 3 O, C1 shares edges with 2 Ba, and corners with 1 Ba and 2 Al. Through its 3 O, C2 shares corners with 2 Ba and 2 Al.", "The formation energy is relative to bcc Ba, fcc Al, H₂ molecules, graphite and O₂ molecules.", "The Al(OH)₃ in the mixture lies 12 meV per atom below a measured form, which is in space group P2_1/c (COD 1200016).", "The relaxed crystal is itself among the listed phases, one from the Materials Project, and the Materials Project or the COD lists a sample in its space group.", "No moments survive from a start with parallel spins.", "The band gap is direct, at Γ."]}, "run_times": {"relaxation_and_ground_state": ["The learned potential PET-MAD, first guess at the structure, which DFT may not use (56 atoms): 32 s on 4 vCPUs (AMD EPYC).", "r²SCAN+rVV10 single point, 2 runs (56 atoms, spin-polarised): 18 s (16 k-points) and 20 s (24 k-points) on 16 vCPUs (AMD EPYC).", "r²SCAN+rVV10 relaxation, 3 runs (56 atoms): from 20 s (12 k-points, 9 steps) to 34 s (24 k-points, 9 steps) on 16 vCPUs (AMD EPYC), summing to 86 s.", "r²SCAN+rVV10 single point with band energies, 2 runs (56 atoms, 24 k-points): 13 s (bands at 7 k-points) and 31 s (bands at 80 k-points) on 16 vCPUs (AMD EPYC).", "Together these used 47 vCPU-minutes."]}}